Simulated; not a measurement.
{"film": "amorphous In–Al oxide (In:Al = 2:1)", "defect": "one added H", "series": "Added H atoms in amorphous In–Al oxide (In:Al = 2:1), from site to site", "method": "Plane-wave PAW DFT in our DFT code, at the one k-point (¼, ¼, ¼) and at the film's own fixed lattice. r²SCAN found the structures, with the middle of a smooth cutoff at 330 eV in the searches and then at 540 eV. HSE06, DD-PBE0 and HISS are single points at those structures, at 510 eV. DD-PBE0 has 1/ε∞ = 0.284 of exact exchange, by the film's calculated ε∞, and HISS is a double range-separated hybrid. An even number of electrons was relaxed without spin, and then tested for a lower magnetic state in r²SCAN, but in the hybrids only at saddles with a narrow gap. \"HSE06, relaxed\" is no single point, but has each structure converged again in HSE06. At each charge DFT relaxed starting structures about the site, and for a full shell that stayed there a learned potential proposed more. The lowest form at the site was taken, which needn't be the lowest in the cell. Where hops were searched, it then settled, step by step, into any lower minimum that it reaches with its electrons kept, either over less than 0.2 eV or, if that minimum is no hop away, by a way no higher than its lowest hop. Values are for the settled form unless they say otherwise. H was searched throughout one sphere, of radius 3.5 Å about an O, so its forms lie at different places. At +1 it's a hydroxyl. At −1 it was searched as H⁻ on metal, and separately as a hydroxyl beside two electrons that metals trap within 4.2 Å of the H, and a level takes the lower of those in each method unless it says otherwise. That second search mostly began by drawing two metals together as the O between them made way, or by making room for a lone pair on any Sn, Sb or Ge. It had no learned potential, hops or settling, so how fast its form arises is unknown, and charge 0 wasn't started from it. A hop moves an O or H by over 1.5 Å to another site, or changes what an H is bonded to. It keeps any trapped electrons at every minimum and saddle on its way, and in r²SCAN has a barrier back of at least 0.15 eV. Its barrier is r²SCAN's highest saddle over the start, with no zero-point energy or correction for images. Where it has several, those within 0.1 eV of that one were tested too, and some lower ones, as where its prefactor is large. Its rate adds the waiting time over any of them that lengthens the wait by a quarter or more in some method. An untested one may still be the slowest. A rate is along that one way, and counts no time in any minimum but the start. A hop's end may fall further. A single hop may be undone, so these aren't the activation energies of diffusion. Climbing-image nudged elastic bands (NEBs) ran towards the likeliest neighbouring minima. A saddle was sought at each hump, and any that converged was relaxed down both sides, until saddles, or NEBs with no hump, joined the two ends, or a few rounds had run. The lowest hops found are given, with each sort of end in turn. Rates are from harmonic transition-state theory with quantum modes and no thermal expansion, times Skodje and Truhlar's tunnelling factor for a parabolic barrier. A prefactor is one saddle's rate divided by exp(−barrier/kT), so it includes the zero-point energy, which the barrier leaves out. Every method's rate has r²SCAN's prefactor, in which any other mode within 15 cm⁻¹ of zero counts as 15. The modes are the whole cell's, at the lower cutoff. Structures and charges are r²SCAN's. A metal counts as bonded to O and to H within 2.65 and 2.45 Å for In and 2.35 and 2.2 Å for Al. A bond to O is broken or made if it passes that by 0.15 Å on both sides. Coordinates are in Å from the O, the vacant site, the H or the middle of two H.", "film's_making": "The film is modelled by 6 cubic and periodic cells of 150 atoms, with no surface and no hydrogen of their own. They're fully oxidised (In at +3, Al at +3), so no cation dopes them, and they have no carriers. A learned potential cooled each from a melt, at 30 K/ps from 1,900 to 700 K, at no pressure. Its cations began mixed at random, and cells so small can't show whether they would separate. r²SCAN relaxed the cells to zero pressure, though a cube keeps a shear stress, mostly of 1 to 2 GPa, and aged them: it put a vacancy (neutral, and +2) or a proton at each O, or a hydride beside each metal atom, relaxed, undid that and relaxed again, and kept forms that were over 0.04 eV lower with no O–O or metal–metal bond. A wider search can still find lower ones. A sputtered or ALD film isn't made so, and its structure may differ.", "known_errors": "A random sample of defects was repeated, across some tens of amorphous oxides of In or Sn with various other cations. At the same structures, 55 r²SCAN barriers differed in VASP by 0.04 eV (root mean square; 5% of their mean). Against the RPA at the same structures, 227 barriers differed by 14% of their mean in r²SCAN, 8% in HSE06, 7% in DD-PBE0 and 18% in HISS (root mean squares). On average r²SCAN's were 7% lower, and HISS's 7% higher. The following tests are of the same methods in amorphous In–Ga–Zn oxides, and not in this film. At 34 sites r²SCAN's search was repeated with twice the effort and another seed. Of their 50 lowest barriers, 37 stayed within 0.05 eV. The rest moved by a median of 24%, and three several-fold, mostly as the defect began in another form. At the full cutoff and with opposite finite differences, 12 hops' r²SCAN prefactors moved by 0.08 of a decade (root mean square; 20%), but the harmonic approximation itself wasn't tested. Converged again in cells eight times as large, in r²SCAN at the lower cutoff, 61 barriers moved by 0.10 eV (root mean square; 12% of their mean), and most where the defect rearranges the film widely. Nine more had saddles whose filled level lay over r²SCAN's conduction edge or within 0.3 eV of it, and at least four of those ionised. Even with their electrons kept at the defect, the nine fell by 25% on average (17% in HSE06 at those structures), and two by over 75%. ", "lab_check": "Nothing that this method gives for defects in this film has been checked against measurements. Against six measured amorphous oxides with Sn or Mg, HSE06's gaps were on average 31% too narrow, and HISS's and DD-PBE0's 12 and 15% off (root mean squares). What follows is of the same method in oxides of In, Ga and Zn alone. We found no measurement of single hops in a film, or of H⁻'s, so only H⁺'s long-range diffusion was tested. For H⁺ in crystalline In₂O₃, HSE06's diffusivity at 450 °C was 6 times the measured one, within our bar of 30 times, but its activation energy was 44% (0.21 eV) too high, which misses our bar of 25%. In amorphous InGaZnO₄, HSE06's diffusivity (a geometric mean of eight cells) was off from four measured ones by a factor of 12 (from the logarithms' root mean square), within the bar of 30, being about 12 times too low at 100 °C and 19 times too high at 400. Its activation energy was 54% (0.44 eV) over the slope through those four, which misses the bar of 25%, and the other methods' were 46 to 68% over. The search was widened after the first comparison, in which HSE06 had a factor of 14 and 61%. The four are from one study, by way of a later paper's figure, of films rich in H whose ratio we took to be 1:1:1, and don't lie on one line: deuterium's slope up to 200 °C is 0.89 eV, and H's from 300 °C is 1.29. In crystalline ZnO, where we set no bar as measured slopes disagree, HSE06's diffusivity at 300 °C was about 85 times two measured ones, which traps may lower. Models of films' anneals and transistors' drift that were built on like calculations have missed their tests against measurements.", "cell": {"atoms": "In40 Al20 O90", "side_Å": 12.43, "film's_density_g/cm³": 5.73}, "site": "cell 5, site 149, an O that was chosen at random, apart from its cell's others", "charges": [{"charge": "+1", "start": {"hydrogen_is": "a hydroxyl", "hydrogen": [{"nearest_O_Å": 0.971, "next_O_Å": 2.03, "between_those_O_Å": 2.83, "nearest_O's_metals": "In at 2.34 Å (6 O), In at 2.37 Å (6 O), In at 2.49 Å (7 O)", "Bader_charge_e": 0.56}]}, "search": "15 relaxations at neighbouring places, 54 NEBs and 64 saddles", "hops": [{"hop": "the proton moves to another O", "saddles_on_the_way": 2, "H_moves_Å": [2.48], "film's_change": {"furthest_move": "In by 0.60 Å", "move_over_0.5_Å": "1 In", "bonds_broken": "1 In–O", "bonds_made": "1 In–O"}, "saddle": {"its_unstable_mode_moves_most": "H", "hydrogen": [{"nearest_O_Å": 0.981, "next_O_Å": 1.82, "between_those_O_Å": 2.7, "nearest_O's_metals": "In at 2.15 Å (5 O), In at 2.17 Å (6 O), In at 2.21 Å (6 O)", "Bader_charge_e": 0.6}], "atoms_within_3.5_Å_of_the_moving_H_xyz": "H 0.00 0.00 0.00; O 0.89 -0.32 -0.25; O -1.78 0.06 -0.35; O -0.64 1.12 1.87; In -1.49 -0.95 1.43; In 1.12 1.26 -1.78; In 0.66 -2.21 -1.28; O -0.73 -2.60 0.25; In -1.82 2.02 0.28; In 2.61 -0.09 1.01; O -0.20 2.78 -0.88; O 2.37 1.83 -0.24; O -0.72 0.89 -2.93; O 1.62 -1.46 2.31; O 1.37 -0.87 -2.79; O -1.15 -1.70 -2.74; In -2.68 -0.14 -2.18", "imaginary_wavenumber_cm⁻¹": 265}, "end": {"hydrogen_is": "a hydroxyl", "hydrogen": [{"nearest_O_Å": 0.98, "next_O_Å": 1.77, "between_those_O_Å": 2.65, "nearest_O's_metals": "In at 2.13 Å (6 O), In at 2.15 Å (5 O), In at 2.23 Å (7 O)", "Bader_charge_e": 0.59}]}, "end_over_the_start_eV": {"r²SCAN": 0.56, "HSE06": 0.63, "DD-PBE0": 0.65, "HISS": 0.73, "HSE06, relaxed": 0.63}, "barrier_eV": {"r²SCAN": 0.87, "HSE06": 0.86, "DD-PBE0": 0.87, "HISS": 0.9, "HSE06, relaxed": 0.87}, "barrier's_range_across_methods": {"eV": 0.04, "percent_of_their_mean": 4}, "zero-point_change_eV": -0.01, "other_saddles_that_slow_it": [{"over_r²SCAN's_highest_eV": {"r²SCAN": -0.02, "HSE06": 0.03, "DD-PBE0": 0.05, "HISS": 0.09}, "imaginary_wavenumber_cm⁻¹": 335, "zero-point_change_eV": -0.1, "prefactor_THz": {"100 °C": 34.0, "250 °C": 14.0, "400 °C": 8.8}}], "rates": {"100 °C": {"prefactor_THz": 2.5, "log10_of_the_rate_per_second": {"r²SCAN": 0.7, "HSE06": 0.7, "DD-PBE0": 0.5, "HISS": -0.1, "HSE06, relaxed": 0.6}, "range_in_decades": 0.8, "H's_rate_over_D's": 1.4}, "250 °C": {"prefactor_THz": 2.3, "log10_of_the_rate_per_second": {"r²SCAN": 4.0, "HSE06": 3.9, "DD-PBE0": 3.8, "HISS": 3.3, "HSE06, relaxed": 3.9}, "range_in_decades": 0.6, "H's_rate_over_D's": 1.4}, "400 °C": {"prefactor_THz": 2.2, "log10_of_the_rate_per_second": {"r²SCAN": 5.8, "HSE06": 5.7, "DD-PBE0": 5.6, "HISS": 5.3, "HSE06, relaxed": 5.7}, "range_in_decades": 0.5, "H's_rate_over_D's": 1.4}}, "notes": ["Its rates, and H's over D's (in r²SCAN), count the other saddle given too, while the barrier and the prefactor beside them are those of r²SCAN's highest alone. A height over it is from single points at both saddles, as the search left them, with spin tested only at a narrow gap. Relaxed HSE06 takes HSE06's."]}, {"hop": "the proton moves to another O", "saddles_on_the_way": 2, "H_moves_Å": [2.77], "film's_change": {"furthest_move": "In by 0.33 Å", "bonds_broken": "1 In–O", "bonds_made": "1 In–O"}, "saddle": {"its_unstable_mode_moves_most": "O", "hydrogen": [{"nearest_O_Å": 1.021, "next_O_Å": 1.64, "between_those_O_Å": 2.53, "nearest_O's_metals": "Al at 1.82 Å (5 O), In at 2.21 Å (5 O), In at 2.33 Å (6 O)", "Bader_charge_e": 0.6}], "moving_O's_metals": "In at 2.12 Å (6 O), In at 2.13 Å (6 O)", "atoms_within_3.5_Å_of_the_moving_O_xyz": "O 0.00 0.00 0.00; H -0.11 -0.55 1.54; In 0.39 1.59 1.35; In -0.81 -1.71 -0.98; O -0.40 -0.28 2.48; O 1.10 -1.44 -2.29; O -2.70 -1.24 0.07; O -2.08 1.75 1.37; In -2.50 -0.28 1.79; In -1.71 1.34 -2.23; O -1.69 -0.69 -2.55; O 0.28 3.16 -0.09; O 2.00 -2.54 0.14; In 2.87 -1.10 -1.20; O 2.53 1.51 1.56", "imaginary_wavenumber_cm⁻¹": 77}, "end": {"hydrogen_is": "a hydroxyl", "hydrogen": [{"nearest_O_Å": 0.973, "next_O_Å": 2.17, "between_those_O_Å": 2.76, "nearest_O's_metals": "Al at 1.87 Å (5 O), In at 2.29 Å (6 O), In at 2.29 Å (5 O)", "Bader_charge_e": 0.57}]}, "end_over_the_start_eV": {"r²SCAN": 0.77, "HSE06": 0.87, "DD-PBE0": 0.89, "HISS": 1.0, "HSE06, relaxed": 0.88}, "barrier_eV": {"r²SCAN": 1.05, "HSE06": 1.1, "DD-PBE0": 1.12, "HISS": 1.2, "HSE06, relaxed": 1.1}, "barrier's_range_across_methods": {"eV": 0.16, "percent_of_their_mean": 14}, "zero-point_change_eV": -0.03, "rates": {"100 °C": {"prefactor_THz": 10.0, "log10_of_the_rate_per_second": {"r²SCAN": -1.1, "HSE06": -1.8, "DD-PBE0": -2.2, "HISS": -3.2, "HSE06, relaxed": -1.8}, "range_in_decades": 2.1, "H's_rate_over_D's": 1.2}, "250 °C": {"prefactor_THz": 7.7, "log10_of_the_rate_per_second": {"r²SCAN": 2.8, "HSE06": 2.3, "DD-PBE0": 2.1, "HISS": 1.3, "HSE06, relaxed": 2.3}, "range_in_decades": 1.5, "H's_rate_over_D's": 1.2}, "400 °C": {"prefactor_THz": 6.5, "log10_of_the_rate_per_second": {"r²SCAN": 5.0, "HSE06": 4.6, "DD-PBE0": 4.4, "HISS": 3.8, "HSE06, relaxed": 4.6}, "range_in_decades": 1.2, "H's_rate_over_D's": 1.2}}}, {"hop": "the proton moves to another O", "saddles_on_the_way": 2, "H_moves_Å": [3.7], "film's_change": {"furthest_move": "In by 0.45 Å", "bonds_broken": "1 In–O"}, "saddle": {"its_unstable_mode_moves_most": "H", "hydrogen": [{"nearest_O_Å": 1.119, "next_O_Å": 1.36, "between_those_O_Å": 2.44, "nearest_O's_metals": "Al at 1.78 Å (4 O), In at 2.05 Å (5 O), In at 2.55 Å (6 O)", "Bader_charge_e": 0.6}], "atoms_within_3.5_Å_of_the_moving_H_xyz": "H 0.00 0.00 0.00; O -0.80 -0.71 0.32; O 1.25 0.51 -0.17; In 1.24 -1.56 -0.94; In -0.41 0.02 2.19; O 0.09 -0.57 -2.35; In 0.29 1.45 -1.95; O -0.22 2.06 1.60; Al -2.12 -1.76 -0.25; O -1.52 2.07 -1.14; O 1.57 0.19 2.76; In 2.19 1.79 1.57; O -1.23 -2.86 -1.26; O 1.00 -3.21 0.64", "imaginary_wavenumber_cm⁻¹": 730}, "end": {"hydrogen_is": "a hydroxyl", "hydrogen": [{"nearest_O_Å": 1.012, "next_O_Å": 1.7, "between_those_O_Å": 2.71, "nearest_O's_metals": "Al at 1.79 Å (4 O), In at 2.09 Å (5 O), In at 2.61 Å (6 O)", "Bader_charge_e": 0.63}]}, "end_over_the_start_eV": {"r²SCAN": 0.44, "HSE06": 0.47, "DD-PBE0": 0.48, "HISS": 0.51, "HSE06, relaxed": 0.48}, "barrier_eV": {"r²SCAN": 1.1, "HSE06": 1.13, "DD-PBE0": 1.15, "HISS": 1.24, "HSE06, relaxed": 1.13}, "barrier's_range_across_methods": {"eV": 0.14, "percent_of_their_mean": 12}, "zero-point_change_eV": -0.1, "rates": {"100 °C": {"prefactor_THz": 72.0, "log10_of_the_rate_per_second": {"r²SCAN": -0.9, "HSE06": -1.4, "DD-PBE0": -1.7, "HISS": -2.8, "HSE06, relaxed": -1.4}, "range_in_decades": 1.9, "H's_rate_over_D's": 3.5}, "250 °C": {"prefactor_THz": 26.0, "log10_of_the_rate_per_second": {"r²SCAN": 2.9, "HSE06": 2.5, "DD-PBE0": 2.3, "HISS": 1.5, "HSE06, relaxed": 2.5}, "range_in_decades": 1.4, "H's_rate_over_D's": 2.5}, "400 °C": {"prefactor_THz": 15.0, "log10_of_the_rate_per_second": {"r²SCAN": 5.0, "HSE06": 4.7, "DD-PBE0": 4.6, "HISS": 3.9, "HSE06, relaxed": 4.7}, "range_in_decades": 1.1, "H's_rate_over_D's": 2.1}}}]}, {"charge": "−1", "start": {"hydrogen_is": "H on metal", "hydrogen": [{"nearest_O_Å": 2.266, "its_metals": "In at 1.76 Å (5 O), In at 1.96 Å (5 O)", "Bader_charge_e": -0.4}]}, "search": "22 relaxations at neighbouring places, 11 NEBs and 20 saddles", "ionising": "It can give electrons to the conduction band, as it becomes a hydroxyl. In r²SCAN the lowest such way found has its top 0.67 eV over the start. That is only an upper bound, and has no rate, since the band lies well over its true edge at this k-point. That way is lower than any hop that was found at this charge, so in r²SCAN it would probably ionise first.", "hops": [{"hop": "from H on metal to a hydroxyl", "saddles_on_the_way": 1, "H_moves_Å": [3.84], "film's_change": {"furthest_move": "O by 0.81 Å", "move_over_0.5_Å": "1 O"}, "saddle": {"its_unstable_mode_moves_most": "H", "hydrogen": [{"nearest_O_Å": 1.3, "next_O_Å": 2.73, "between_those_O_Å": 3.65, "nearest_O's_metals": "In at 2.14 Å (5 O), In at 2.15 Å (5 O), In at 2.42 Å (5 O), In at 2.52 Å (6 O)", "Bader_charge_e": 0.06}], "atoms_within_3.5_Å_of_the_moving_H_xyz": "H 0.00 0.00 0.00; O -0.09 0.09 1.29; In 0.03 2.03 -0.15; In 0.04 -0.19 -2.03; O -2.05 -0.43 -1.74; O -0.68 -2.66 0.04; In -0.27 -1.97 1.90; In 2.42 -0.09 1.38; O 2.29 1.68 -0.07; O 2.40 -1.52 -0.17; O -1.98 2.09 0.34; In -3.14 0.39 -0.15; In -0.30 1.26 3.08; O 0.09 2.60 -2.16; O 0.59 -2.13 -2.64", "imaginary_wavenumber_cm⁻¹": 1299}, "end": {"hydrogen_is": "a hydroxyl", "hydrogen": [{"nearest_O_Å": 1.023, "next_O_Å": 1.56, "between_those_O_Å": 2.56, "nearest_O's_metals": "In at 2.09 Å (5 O), In at 2.16 Å (5 O)", "Bader_charge_e": 0.61}], "trapped_electrons": {"of_the_highest_filled_level": "In with 4 O has 17% (and gains 0.48 e), In with 4 O has 17% (and gains 0.50 e)", "closest_of_those_metals": "In–In at 2.70 Å, against 3.07 in the perfect film"}}, "end_over_the_start_eV": {"r²SCAN": 0.14, "HSE06": 0.01, "DD-PBE0": 0.04, "HISS": 0.14, "HSE06, relaxed": 0.0}, "barrier_eV": {"r²SCAN": 0.91, "HSE06": 0.99, "DD-PBE0": 1.06, "HISS": 1.28, "HSE06, relaxed": 0.99}, "barrier's_range_across_methods": {"eV": 0.36, "percent_of_their_mean": 35}, "zero-point_change_eV": -0.12, "rates": {"100 °C": {"prefactor_THz": 1600.0, "log10_of_the_rate_per_second": {"HSE06": 1.8, "DD-PBE0": 0.9, "HISS": -2.0, "HSE06, relaxed": 1.8}, "range_in_decades": 3.9, "H's_rate_over_D's": 5.0}, "250 °C": {"prefactor_THz": 370.0, "log10_of_the_rate_per_second": {"HSE06": 5.0, "DD-PBE0": 4.4, "HISS": 2.3, "HSE06, relaxed": 5.0}, "range_in_decades": 2.8, "H's_rate_over_D's": 2.5}, "400 °C": {"prefactor_THz": 210.0, "log10_of_the_rate_per_second": {"HSE06": 6.9, "DD-PBE0": 6.4, "HISS": 4.8, "HSE06, relaxed": 6.9}, "range_in_decades": 2.2, "H's_rate_over_D's": 2.0}}, "notes": ["At the saddle, in r²SCAN, the highest filled level lies over the conduction edge or within 0.3 eV of it, so in a larger cell the band may take its electrons.", "At the end, in r²SCAN, the highest filled level lies over the conduction edge or within 0.3 eV of it, so in a larger cell the band may take its electrons."]}, {"hop": "from H on metal to a hydroxyl", "saddles_on_the_way": 1, "H_moves_Å": [1.72], "film's_change": {"furthest_move": "In by 0.38 Å", "bonds_broken": "1 In–O"}, "saddle": {"its_unstable_mode_moves_most": "H", "hydrogen": [{"nearest_O_Å": 1.358, "next_O_Å": 2.61, "between_those_O_Å": 3.3, "nearest_O's_metals": "In at 2.18 Å (5 O), In at 2.25 Å (5 O), In at 2.29 Å (6 O)", "its_metals": "In at 2.00 Å (4 O), In at 2.08 Å (4 O)", "Bader_charge_e": 0.0}], "atoms_within_3.5_Å_of_the_moving_H_xyz": "H 0.00 0.00 0.00; O 1.05 0.65 0.56; In -1.66 0.95 0.60; In -1.16 -1.02 -1.38; In 0.99 -1.03 2.10; In 2.18 0.42 -1.29; O -1.40 1.72 -1.38; O -1.55 -0.71 2.06; O 0.59 -0.48 -2.57; O 0.97 -2.47 0.53; In 0.92 2.72 1.44; Al -0.01 2.79 -1.70; O -0.99 2.31 2.13; O -3.20 -0.97 -0.89; O 1.67 2.34 -1.95", "imaginary_wavenumber_cm⁻¹": 1354}, "end": {"hydrogen_is": "a hydroxyl", "hydrogen": [{"nearest_O_Å": 0.992, "next_O_Å": 2.73, "between_those_O_Å": 3.43, "nearest_O's_metals": "In at 2.24 Å (5 O), In at 2.32 Å (5 O), In at 2.41 Å (6 O)", "Bader_charge_e": 0.46}], "trapped_electrons": {"of_the_highest_filled_level": "In with 4 O has 13% (and gains 0.41 e), In with 4 O has 9% (and gains 0.40 e)", "closest_of_those_metals": "In–In at 2.79 Å, against 3.07 in the perfect film"}}, "end_over_the_start_eV": {"r²SCAN": 0.58, "HSE06": 0.64, "DD-PBE0": 0.74, "HISS": 1.03, "HSE06, relaxed": 0.6}, "barrier_eV": {"r²SCAN": 1.05, "HSE06": 1.14, "DD-PBE0": 1.21, "HISS": 1.45, "HSE06, relaxed": 1.14}, "barrier's_range_across_methods": {"eV": 0.4, "percent_of_their_mean": 34}, "zero-point_change_eV": -0.12, "rates": {"100 °C": {"prefactor_THz": 16000.0, "log10_of_the_rate_per_second": {"HSE06": 0.8, "DD-PBE0": -0.2, "HISS": -3.4, "HSE06, relaxed": 0.8}, "range_in_decades": 4.2, "H's_rate_over_D's": 4.9}, "250 °C": {"prefactor_THz": 3600.0, "log10_of_the_rate_per_second": {"HSE06": 4.6, "DD-PBE0": 3.9, "HISS": 1.6, "HSE06, relaxed": 4.6}, "range_in_decades": 3.0, "H's_rate_over_D's": 2.5}, "400 °C": {"prefactor_THz": 2100.0, "log10_of_the_rate_per_second": {"HSE06": 6.8, "DD-PBE0": 6.2, "HISS": 4.5, "HSE06, relaxed": 6.8}, "range_in_decades": 2.4, "H's_rate_over_D's": 2.0}}, "notes": ["At the saddle, in r²SCAN, the highest filled level lies over the conduction edge or within 0.3 eV of it, so in a larger cell the band may take its electrons.", "At the end, in r²SCAN and HSE06, the highest filled level lies over the conduction edge or within 0.3 eV of it, so in a larger cell the band may take its electrons.", "Its prefactor is unusually large, as the modes are much softer at the saddle. The harmonic rate may be too high."]}]}], "note_on_the_runs": "A run of rough relaxations has up to four, with the time of all and the steps of the longest.", "run_times": ["rough r²SCAN relaxations of a search, in our DFT code, 11 runs (151 atoms): 111 to 806 s each on 4 vCPUs (AMD EPYC, Intel Xeon).", "rough r²SCAN bands, with their saddles and descents, in our DFT code, 65 runs (151 atoms): 139 to 5,137 s each on 4 vCPUs (AMD EPYC, Intel Xeon).", "r²SCAN saddle search and single point, in our DFT code, 6 runs (151 atoms): 176 to 366 s each on 8 vCPUs (AMD EPYC, Intel Xeon).", "single points in HSE06, DD-PBE0, HISS, with the search for lower states, in our DFT code, 9 runs (151 atoms): 460 to 1,429 s each on 16 vCPUs (AMD EPYC, Intel Xeon).", "HSE06 saddle search and single point, in our DFT code, 5 runs (151 atoms): 455 to 1,199 s each on 16 vCPUs (AMD EPYC, Intel Xeon).", "r²SCAN relaxation and single point, in our DFT code, 5 runs (151 atoms): 151 to 420 s each on 8 vCPUs (AMD EPYC, Intel Xeon).", "HSE06 relaxation and single point, in our DFT code, 5 runs (151 atoms): 339 to 577 s each on 16 vCPUs (AMD EPYC, Intel Xeon).", "the whole cell's rough r²SCAN force constants, by finite differences, in our DFT code, 8 runs (151 atoms): 128 to 189 s each on one H100.", "single points in HSE06, DD-PBE0, HISS, with the search for lower states, in our DFT code (151 atoms): 1,343 s on 32 vCPUs (AMD EPYC).", "single points in r²SCAN, HSE06, DD-PBE0, HISS, with the search for lower states, in our DFT code, 2 runs (151 atoms): 38 to 62 s each on one H100."]}